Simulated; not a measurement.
{"formula": "Ca8Mn3N8", "space_group": "C2/m", "property": "magnetic ground state among collinear orders", "method": {"name": "r²SCAN", "program": "dft", "known_error": "On metals of V to Ni other than oxides and halides in our tests, it told rightly whether a magnet has a net moment or is an antiferromagnet in 82 of 96, made strong magnets' net moments 14% too large on average, and gave moments to 13 of 22 that have no magnetic order. Its competing phases and elements may have used any of our builds. Put on one zero, their energies agreed within 0.13 meV per atom in nine of ten, but about one magnetic run in fifty ended in another state."}, "notes": ["The moments are spins alone, and a site's is that within a sphere whose radius is about 0.4 of its atom's shortest bond.", "A label such as Mn1 counts that element's sites, in the structure's order.", "r²SCAN can give a metal moments that are too large, or that the real one lacks, and can choose the wrong order."], "caution": "Some of these results are doubtful; see the notes after them.", "structure": {"cell": {"a": 17.885, "b": 4.962, "c": 7.204, "beta": 107.05}, "sites": [["Ca", "4i", 0.0927, 0, 0.4728], ["Ca", "4i", 0.1682, 0, 0.9614], ["Ca", "4i", 0.3033, 0, 0.6938], ["Ca", "4i", 0.47, 0, 0.2535], ["Mn", "2a", 0, 0, 0], ["Mn", "4i", 0.3104, 0, 0.2922], ["N", "4i", 0.0302, 0, 0.7696], ["N", "4i", 0.2182, 0, 0.3225], ["N", "4i", 0.3226, 0, 0.0659], ["N", "4i", 0.3944, 0, 0.4973]], "relaxed_in": "r²SCAN", "starting_structure": "a calculated one from the Materials Project"}, "values": {"magnetic_order": "ferrimagnetic", "kind_of_order_is_decided_in_this_method": true, "net_moment_μB_per_formula_unit": 1.0, "magnetisation_T": 0.038, "site_moments_μB": {"Mn1": 3.2, "Mn2": -1.2, "N1": 0.03, "N2": 0.03, "N3": 0.05}, "spin_polarisation_at_fermi_level_percent": -99, "whole_band_gap_of_the_insulating_spin_eV": 0.66, "list_of_orders": [{"order": "the ground state's order (spins opposed in none of the Mn2–Mn2 pairs at 4.82 Å, none at 4.85 Å and all of the Mn1–Mn2 pairs at 5.13 Å)", "energy_meV_per_magnetic_atom": -16.2}, {"order": "spins opposed in all of the Mn2–Mn2 pairs at 4.82 Å, none at 4.85 Å and all of the Mn1–Mn2 pairs at 5.13 Å", "energy_meV_per_magnetic_atom": -8.0}, {"order": "spins opposed in none of the Mn2–Mn2 pairs at 4.82 Å, half at 4.85 Å and half of the Mn1–Mn2 pairs at 5.13 Å", "energy_meV_per_magnetic_atom": -5.6}, {"order": "parallel spins", "energy_meV_per_magnetic_atom": 0}]}, "ground_state": {"method": "r²SCAN", "program": "dft", "energy_above_hull_meV_per_atom": 39}, "notes_on_the_results": {"notes": ["By their coarse meshes of k-points, the list's energies can be several meV off.", "The polarisation is averaged over about 0.1 eV, and is negative since it favours the minority spin.", "Spins are parallel out to 4.96 Å, and opposed in all of the Mn1–Mn2 pairs at 5.13 Å and in all at 5.33 Å.", "This is the lowest state found from 28 collinear starts. The list's distances and energies, per Mn, are from rougher runs with fewer k-points, on one structure close to the final one. With the two compared states relaxed and with the full k-points, this state lies 17.7 meV per Mn below parallel spins. The list leaves out further states, from −3.3 up.", "It is a half-metal, with its gap in the majority spin.", "Without a U, r²SCAN may turn an insulating nitride with moments into a metal: in our tests HSE06 opened a gap of over 0.3 eV in 12 of 40 such metals."]}}